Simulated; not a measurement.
{"formula": "Ba3GeO5", "space_group": "I4/mcm", "property": "Seebeck coefficient against doping and temperature", "of": {"carriers": "holes"}, "method": {"name": "Boltzmann equation at a constant relaxation time, on r²SCAN's bands with spin–orbit coupling", "program": "The DFT code and BoltzTraP2 26.3.1"}, "notes": ["BoltzTraP2 interpolated the bands from 326 k-points that symmetry leaves distinct, and misses further points near the edges by about 1 meV.", "Each mass is that of one parabolic band with as many holes and the same conductivity or Seebeck coefficient.", "While one sign of carrier conducts, the coefficient depends on how the relaxation time changes with energy, and not on its length. The second set of values has scattering in proportion to the density of states, which in doped crystals missed measurements by more, nearly always falling short, and sometimes had the wrong sign.", "Doping only moves the Fermi level in the static crystal's bands, which is crude at 10²¹ per cm³. Phonon drag and polarons are left out, and whether the crystal can be so doped or so heated isn't calculated.", "The remaining notes are on the crystal's structure and ground state.", "The gap in r²SCAN is typically 20 to 30% too narrow, by our tests."], "caution": "Some of these results are doubtful; see the notes after them.", "structure": {"cell": {"a": 7.319, "c": 11.636}, "sites": [["Ba", "4a", 0, 0, 0.25], ["Ba", "8h", 0.1818, 0.6818, 0], ["Ge", "4b", 0, 0.5, 0.25], ["O", "4c", 0, 0, 0], ["O", "16l", 0.1348, 0.6348, 0.3424]], "relaxed_in": "r²SCAN", "starting_structure": "a calculated one from the Materials Project"}, "values": {"net_doping_per_cm3": [1e+18, 1e+19, 1e+20, 1e+21], "seebeck_coefficient_microvolt_per_K": {"300 K": [732, 534, 339, 157], "600 K": [801, 603, 404, 206], "900 K": [824, 626, 427, 226]}, "seebeck_coefficient_with_scattering_by_density_of_states_microvolt_per_K": {"300 K": [654, 457, 271, 138], "600 K": [791, 593, 397, 214], "900 K": [828, 630, 432, 235]}, "seebeck_coefficient_by_axis_microvolt_per_K": {"a": {"300 K": [733, 535, 339, 157], "600 K": [801, 602, 404, 205], "900 K": [822, 624, 425, 224]}, "c": {"300 K": [667, 470, 282, 150], "600 K": [886, 695, 502, 344], "900 K": [1086, 889, 692, 498]}}, "conductivity_over_relaxation_time_1e18_per_ohm_m_s": {"300 K": [0.017, 0.17, 1.7, 18], "600 K": [0.018, 0.17, 1.8, 18], "900 K": [0.017, 0.17, 1.7, 17]}, "conductivity_over_relaxation_time_by_axis_1e18_per_ohm_m_s": {"a": {"300 K": [0.025, 0.26, 2.6, 26], "600 K": [0.026, 0.26, 2.6, 26], "900 K": [0.025, 0.25, 2.5, 25]}, "c": {"300 K": [0.00019, 0.0019, 0.018, 0.14], "600 K": [0.00017, 0.0018, 0.017, 0.18], "900 K": [0.00043, 0.0044, 0.044, 0.51]}}, "fermi_level_below_the_valence_band_top_eV": {"300 K": [-0.14, -0.08, -0.02, 0.06], "600 K": [-0.35, -0.23, -0.11, 0.03], "900 K": [-0.57, -0.39, -0.21, -0.01]}, "conductivity_mass_in_electron_masses": {"300 K": [1.7, 1.7, 1.6, 1.6], "600 K": [1.6, 1.6, 1.6, 1.6], "900 K": [1.6, 1.6, 1.6, 1.7]}, "seebeck_mass_in_electron_masses": {"300 K": [6.4, 6.4, 6.5, 6.5], "600 K": [5.4, 5.4, 5.4, 5.0], "900 K": [4.3, 4.3, 4.3, 4.0]}, "highest_power_factor_over_relaxation_time_1e10_W_per_m_K2_s": {"300 K": 43, "600 K": 75, "900 K": 87}, "doping_at_that_power_factor_per_cm3": {"300 K": 1e+21, "600 K": 1e+21, "900 K": 1e+21}, "seebeck_coefficient_at_that_power_factor_microvolt_per_K": {"300 K": 157, "600 K": 206, "900 K": 226}, "gap_of_these_bands_eV": 3.62}, "ground_state": {"method": "r²SCAN", "program": "dft", "energy_above_hull_meV_per_atom": 0, "magnetic_order": "none"}, "notes_on_the_results": {"notes": ["The bands have a gap of 3.62 eV, against a gap of 3.64 eV without spin–orbit coupling.", "Within 0.3 eV of their top, the valence bands have maxima at Γ (one valley) and at Γ (one valley, 0.04 eV lower).", "The values without an axis are for grains of all orientations side by side. It can conduct under 5% as well along c as it does at best, so the coefficient there is of little use.", "The highest power factor is sought among the dopings of 10¹⁷ to 10²¹ per cm³ that give the coefficient the carriers' own sign, and leave the Fermi level within 0.5 eV of the gap. At 300, 600 and 900 K it is still rising at one of those limits."], "on_the_method": {"known_error": "In our only tests with gaps over 1 eV in r²SCAN, on three oxides and TiCoSb, whose gaps reach 2.2 eV, it fell short of all 14 measured coefficients, typically by a third."}}, "run_times": {"this_property": ["r²SCAN+SOC single point with band energies, 3 runs (18 atoms, 32 k-points): from 16 s (bands at 18 k-points) to 1.7 min (bands at 242 k-points) on 16 vCPUs (AMD EPYC), summing to 2.9 min.", "BoltzTraP2, band interpolation and Boltzmann transport (18 atoms, 12 bands, 326 irreducible k-points): 4 s on 4 vCPUs (AMD EPYC).", "BoltzTraP2, band interpolation and search for valleys (18 atoms, 12 bands, 326 irreducible k-points): 2 s on 4 vCPUs (AMD EPYC).", "Together these used 46 vCPU-minutes."]}}